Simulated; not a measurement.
{"formula": "K2Te2", "space_group": "P6_3/mmc", "property": "quasiparticle band gap", "method": {"name": "G₀W₀ from r²SCAN, without phonons or spin–orbit coupling, but for the values that name the coupling", "program": "dft", "known_error": "In our tests on 16 semiconductors with heavy atoms, none an oxide, G₀W₀ from r²SCAN missed the measured band gap by 0.2 eV on average without spin–orbit coupling, and by 0.13 with it."}, "notes": ["For the gap with spin–orbit coupling, each band edge is moved as the coupling moves it in r²SCAN.", "Excitons absorb light below this gap: by some tens of meV in a covalent semiconductor, by up to several tenths of an eV in an oxide, and by 1 to 4 eV where molecular ions or separate groups, such as NO₂⁻ or VO₄³⁻, hold them.", "The DFT code gives the quasiparticle levels, and our own scripts extrapolate them in plane waves and k-points and interpolate them onto a denser mesh of k-points.", "The remaining notes are on the crystal's structure and ground state.", "A real form can lie above another if it is made at high pressure or temperature. DFT can also misrank two forms, as r²SCAN puts rutile above anatase, and hcp Co above bcc."], "caution": "Some of these results are doubtful; see the notes after them.", "values": {"band_gap_eV": 2.25, "gap_type": "direct", "valence_top_at": "Γ", "conduction_bottom_at": "Γ", "least_direct_gap_eV": 2.25, "numerical_error_eV": 0.05, "quasiparticle_weight_at_valence_top": 0.75, "quasiparticle_weight_at_conduction_bottom": 0.76, "gap_between_the_same_states_in_r²SCAN_eV": 0.97, "gap_between_the_same_states_with_bare_exchange_eV": 6.5, "band_gap_with_spin_orbit_eV": 2.01, "least_direct_gap_with_spin_orbit_eV": 2.01}, "structure": {"cell": {"a": 5.557, "c": 12.147}, "sites": [["K", "2a", 0, 0, 0], ["K", "2c", "1/3", "2/3", 0.25], ["Te", "4f", "1/3", "2/3", 0.6342]], "relaxed_in": "r²SCAN+rVV10", "starting_structure": "a calculated one from the Materials Project"}, "ground_state": {"method": "r²SCAN+rVV10", "program": "dft", "energy_above_hull_meV_per_atom": 17, "band_gap_eV": 0.94, "band_gap_with_spin_orbit_eV": 0.7, "magnetic_order": "none"}, "notes_on_the_results": {"notes": ["G₀W₀ starts from r²SCAN without rVV10, whose gap on this structure is 0.97 eV.", "On 50 k-points, with the screening and the empty bands cut off at 100 eV, G₀W₀'s gap is an unconverged 2.20 eV. Extrapolating the mesh, from 32 and 50 points, changes that by +0.01 eV. Extrapolating the basis, by runs with harder PAW files and cutoffs of up to 260 eV on a coarser mesh, and by a remainder that is fitted to higher cutoffs in small cells, changes it by +0.04 eV. The numerical error is about ±0.05 eV, mostly from the basis.", "G₀W₀ more than doubles r²SCAN's gap, so it depends more than usual on that start. In our tests on 14 such crystals, a start from HSE06 gave 0.1 to 1.3 eV more, with a median of 0.45.", "The remaining notes are on the crystal's structure and ground state.", "The crystal lies 17 meV per atom above another structure of this formula, one built by analogy with a form of RbTe, in space group Pbam."]}, "run_times": {"this_property": ["G₀W₀@r²SCAN quasiparticle energies with their ground state, 3 runs (8 atoms): from 20 s (32 k-points, 788 bands, 100 eV screening cutoff) to 63 s (4 k-points, 3,142 bands, 260 eV screening cutoff) on 16 vCPUs (Intel Xeon), summing to 1.8 min.", "G₀W₀@r²SCAN quasiparticle energies with their ground state, 3 runs (8 atoms, 4 k-points): from 15 s (788 bands, 100 eV screening cutoff) to 38 s (1,613 bands, 165 eV screening cutoff) on 4 vCPUs (Intel Xeon), summing to 73 s.", "r²SCAN+rVV10 single point with band energies, 2 runs (8 atoms, 108 k-points): 9 s (bands at 1 k-point) and 11 s (bands at 7 k-points) on 4 vCPUs (Intel Xeon).", "r²SCAN single point, 2 runs (8 atoms): 7 s (32 k-points) and 8 s (147 k-points) on 4 vCPUs (AMD EPYC).", "r²SCAN single point with band energies, 2 runs (8 atoms, 108 k-points): 11 s (bands at 3 k-points) and 19 s (bands at 60 k-points) on 4 vCPUs (AMD EPYC).", "r²SCAN+SOC single point with band energies (8 atoms, 75 k-points, with a search for the band edges over many further k-points): 14 s on 16 vCPUs (Intel Xeon).", "r²SCAN single point with band energies (8 atoms, 108 k-points, bands at 1 k-point): 8 s on 4 vCPUs (Intel Xeon).", "Together these used 42 vCPU-minutes."]}}